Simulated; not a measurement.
{"series": "insertion in a surface bond, as the reaction changes (crystal: Si; face: (111); cover of the other sites: H; at a surface Si atom)", "what_changes": "the reaction", "about": "These values are gathered from the members' own records, and the series may have further members that aren't given here. A pair of members is compared in the methods that have both. The methods disagree on it if two put it in opposite orders, each by more than any stated margin, and it's otherwise too close to tell if one is within that margin. Signs are counted likewise. A percentage is null where the mean size is within the margin. Agreement between methods doesn't show that they're right.", "quantities": [{"quantity": "the barrier from the lowest earlier minimum on the surface to the saddle, in eV", "methods_and_checks": [{"for": ["GeH₂(g) + H* → GeH₃*"], "about": "Plane-wave PAW DFT on slabs in VASP 6.6.1, with no zero-point terms. A learned potential proposed the structures, r²SCAN+rVV10 converged them, and any other method is a single point on those. This sort of step hasn't been checked against measurements. Where 17 of our saddles' energies from the gas were set against experiments, mostly for small molecules on silicon and metals, r²SCAN+rVV10 was off by 0.38 eV on average (70% of their mean size), and too low in 16. On the same structures the error was 0.30 eV (55%) in rev-vdW-DF2, 0.28 eV (51%) in RPBE. These checks, and any counts of repeated searches, are from calculations in our DFT code, another code. On our DFT code's structures for 81 cases, VASP's barriers and energies differed from that code's by a mean 0.016 eV in r²SCAN+rVV10 (1.4% of their mean size), by 0.009 eV or less in HSE06-D3(BJ) and RPBE (under 1%), and by 0.031 eV in rev-vdW-DF2 (3%). In the 38 quickest of 64 cases that were repeated whole, r²SCAN+rVV10's values differed by a median 0.013 eV (1%). But three of those searches ended with another path or site, and had values up to fourfold, or 1.5 eV, apart. RPBE has no dispersion term, so can put a state that dispersion binds, as it does a large adsorbed molecule, far too high. The methods' agreement is therefore also counted without it."}, {"for": ["SiHCl(g) + H* → SiH₂Cl*", "SnCl₂(g) + H* → SnHCl₂*"], "about": "Plane-wave PAW DFT on slabs in VASP 6.6.1, with no zero-point terms. A learned potential proposed the structures, r²SCAN+rVV10 converged them, and any other method is a single point on those. This sort of step hasn't been checked against measurements. Where 17 of our saddles' energies from the gas were set against experiments, mostly for small molecules on silicon and metals, r²SCAN+rVV10 was off by 0.38 eV on average (70% of their mean size), and too low in 16. On the same structures the error was 0.30 eV (55%) in rev-vdW-DF2, 0.28 eV (51%) in RPBE. These checks, and any counts of repeated searches, are from calculations in our DFT code, another code. On our DFT code's structures for 81 cases, VASP's barriers and energies differed from that code's by a mean 0.016 eV in r²SCAN+rVV10 (1.4% of their mean size), by 0.009 eV or less in HSE06-D3(BJ) and RPBE (under 1%), and by 0.031 eV in rev-vdW-DF2 (3%). In the 38 quickest of 64 cases that were repeated whole, r²SCAN+rVV10's values differed by a median 0.013 eV (1%). But three of those searches ended with another path or site, and had values up to fourfold, or 1.5 eV, apart. RPBE has no dispersion term, so can put a state that dispersion binds, as it does a large adsorbed molecule, far too high. The methods' agreement is therefore also counted without it. A value “on a cluster” is a hybrid's on the slab, corrected to the named method on a cluster that is cut from it, and so isn't independent of that hybrid's."}], "members": [{"member": "GeH₂(g) + H* → GeH₃*", "note": "Its own record lists a doubt.", "r²SCAN+rVV10": 0.09, "HSE06-D3(BJ)": 0.13, "rev-vdW-DF2": 0.14, "RPBE": 0.11}, {"member": "SiHCl(g) + H* → SiH₂Cl*", "r²SCAN+rVV10": 0.01, "CCSD(T) on a cluster": 0.05, "HSE06-D3(BJ)": 0.04, "rev-vdW-DF2": 0.04, "RPBE": 0.01, "ωB97M-V on a cluster": 0.08}, {"member": "SnCl₂(g) + H* → SnHCl₂*", "r²SCAN+rVV10": 1.43, "CCSD(T) on a cluster": 1.55, "HSE06-D3(BJ)": 1.47, "rev-vdW-DF2": 1.46, "RPBE": 1.65, "ωB97M-V on a cluster": 1.57}], "agreement": {"margin": 0.03, "all methods but RPBE and CCSD(T) on a cluster and ωB97M-V on a cluster": {"on_each_member's_sign": {"agree": 2, "disagree": 0, "too_close_to_tell": 1}, "on_each_pair's_order": {"agree": 3, "disagree": 0}}, "all methods": {"on_each_member's_sign": {"agree": 2, "disagree": 0, "too_close_to_tell": 1}, "on_each_pair's_order": {"agree": 3, "disagree": 0}}, "HSE06-D3(BJ) against r²SCAN+rVV10": {"on_each_member's_sign": {"agree": 2, "disagree": 0, "too_close_to_tell": 1}, "on_each_pair's_order": {"agree": 3, "disagree": 0}, "mean_difference": 0.0367, "mean_absolute_difference_as_percent_of_the_mean_size": 7.2, "mean_absolute_difference_in_changes_between_members_as_percent_of_their_mean_size": 0.7}, "rev-vdW-DF2 against r²SCAN+rVV10": {"on_each_member's_sign": {"agree": 2, "disagree": 0, "too_close_to_tell": 1}, "on_each_pair's_order": {"agree": 3, "disagree": 0}, "mean_difference": 0.0367, "mean_absolute_difference_as_percent_of_the_mean_size": 7.2, "mean_absolute_difference_in_changes_between_members_as_percent_of_their_mean_size": 1.4}, "RPBE against r²SCAN+rVV10": {"on_each_member's_sign": {"agree": 2, "disagree": 0, "too_close_to_tell": 1}, "on_each_pair's_order": {"agree": 3, "disagree": 0}, "mean_difference": 0.08, "mean_absolute_difference_as_percent_of_the_mean_size": 15.7, "mean_absolute_difference_in_changes_between_members_as_percent_of_their_mean_size": 15.5}, "CCSD(T) on a cluster against r²SCAN+rVV10": {"on_each_member's_sign": {"agree": 1, "disagree": 0, "too_close_to_tell": 1}, "on_each_pair's_order": {"agree": 1, "disagree": 0}, "mean_difference": 0.08, "mean_absolute_difference_as_percent_of_the_mean_size": 11.1, "mean_absolute_difference_in_changes_between_members_as_percent_of_their_mean_size": 5.6}, "ωB97M-V on a cluster against r²SCAN+rVV10": {"on_each_member's_sign": {"agree": 1, "disagree": 0, "too_close_to_tell": 1}, "on_each_pair's_order": {"agree": 1, "disagree": 0}, "mean_difference": 0.105, "mean_absolute_difference_as_percent_of_the_mean_size": 14.6, "mean_absolute_difference_in_changes_between_members_as_percent_of_their_mean_size": 4.9}}}, {"quantity": "the largest rise on the whole way from the reactants to the products, any desorption included, in eV", "methods_and_checks": [{"for": ["GeH₂(g) + H* → GeH₃*"], "about": "Plane-wave PAW DFT on slabs in VASP 6.6.1, with no zero-point terms. A learned potential proposed the structures, r²SCAN+rVV10 converged them, and any other method is a single point on those. This sort of step hasn't been checked against measurements. Where 17 of our saddles' energies from the gas were set against experiments, mostly for small molecules on silicon and metals, r²SCAN+rVV10 was off by 0.38 eV on average (70% of their mean size), and too low in 16. On the same structures the error was 0.30 eV (55%) in rev-vdW-DF2, 0.28 eV (51%) in RPBE. These checks, and any counts of repeated searches, are from calculations in our DFT code, another code. On our DFT code's structures for 81 cases, VASP's barriers and energies differed from that code's by a mean 0.016 eV in r²SCAN+rVV10 (1.4% of their mean size), by 0.009 eV or less in HSE06-D3(BJ) and RPBE (under 1%), and by 0.031 eV in rev-vdW-DF2 (3%). In the 38 quickest of 64 cases that were repeated whole, r²SCAN+rVV10's values differed by a median 0.013 eV (1%). But three of those searches ended with another path or site, and had values up to fourfold, or 1.5 eV, apart. RPBE has no dispersion term, so can put a state that dispersion binds, as it does a large adsorbed molecule, far too high. The methods' agreement is therefore also counted without it."}, {"for": ["SiHCl(g) + H* → SiH₂Cl*", "SnCl₂(g) + H* → SnHCl₂*"], "about": "Plane-wave PAW DFT on slabs in VASP 6.6.1, with no zero-point terms. A learned potential proposed the structures, r²SCAN+rVV10 converged them, and any other method is a single point on those. This sort of step hasn't been checked against measurements. Where 17 of our saddles' energies from the gas were set against experiments, mostly for small molecules on silicon and metals, r²SCAN+rVV10 was off by 0.38 eV on average (70% of their mean size), and too low in 16. On the same structures the error was 0.30 eV (55%) in rev-vdW-DF2, 0.28 eV (51%) in RPBE. These checks, and any counts of repeated searches, are from calculations in our DFT code, another code. On our DFT code's structures for 81 cases, VASP's barriers and energies differed from that code's by a mean 0.016 eV in r²SCAN+rVV10 (1.4% of their mean size), by 0.009 eV or less in HSE06-D3(BJ) and RPBE (under 1%), and by 0.031 eV in rev-vdW-DF2 (3%). In the 38 quickest of 64 cases that were repeated whole, r²SCAN+rVV10's values differed by a median 0.013 eV (1%). But three of those searches ended with another path or site, and had values up to fourfold, or 1.5 eV, apart. RPBE has no dispersion term, so can put a state that dispersion binds, as it does a large adsorbed molecule, far too high. The methods' agreement is therefore also counted without it. A value “on a cluster” is a hybrid's on the slab, corrected to the named method on a cluster that is cut from it, and so isn't independent of that hybrid's."}], "members": [{"member": "GeH₂(g) + H* → GeH₃*", "note": "Its own record lists a doubt.", "r²SCAN+rVV10": 0.09, "HSE06-D3(BJ)": 0.13, "rev-vdW-DF2": 0.14, "RPBE": 0.11}, {"member": "SiHCl(g) + H* → SiH₂Cl*", "r²SCAN+rVV10": 0.01, "CCSD(T) on a cluster": 0.05, "HSE06-D3(BJ)": 0.04, "rev-vdW-DF2": 0.04, "RPBE": 0.01, "ωB97M-V on a cluster": 0.08}, {"member": "SnCl₂(g) + H* → SnHCl₂*", "r²SCAN+rVV10": 1.43, "CCSD(T) on a cluster": 1.55, "HSE06-D3(BJ)": 1.47, "rev-vdW-DF2": 1.46, "RPBE": 1.71, "ωB97M-V on a cluster": 1.57}], "agreement": {"margin": 0.03, "all methods but RPBE and CCSD(T) on a cluster and ωB97M-V on a cluster": {"on_each_member's_sign": {"agree": 2, "disagree": 0, "too_close_to_tell": 1}, "on_each_pair's_order": {"agree": 3, "disagree": 0}}, "all methods": {"on_each_member's_sign": {"agree": 2, "disagree": 0, "too_close_to_tell": 1}, "on_each_pair's_order": {"agree": 3, "disagree": 0}}, "HSE06-D3(BJ) against r²SCAN+rVV10": {"on_each_member's_sign": {"agree": 2, "disagree": 0, "too_close_to_tell": 1}, "on_each_pair's_order": {"agree": 3, "disagree": 0}, "mean_difference": 0.0367, "mean_absolute_difference_as_percent_of_the_mean_size": 7.2, "mean_absolute_difference_in_changes_between_members_as_percent_of_their_mean_size": 0.7}, "rev-vdW-DF2 against r²SCAN+rVV10": {"on_each_member's_sign": {"agree": 2, "disagree": 0, "too_close_to_tell": 1}, "on_each_pair's_order": {"agree": 3, "disagree": 0}, "mean_difference": 0.0367, "mean_absolute_difference_as_percent_of_the_mean_size": 7.2, "mean_absolute_difference_in_changes_between_members_as_percent_of_their_mean_size": 1.4}, "RPBE against r²SCAN+rVV10": {"on_each_member's_sign": {"agree": 2, "disagree": 0, "too_close_to_tell": 1}, "on_each_pair's_order": {"agree": 3, "disagree": 0}, "mean_difference": 0.1, "mean_absolute_difference_as_percent_of_the_mean_size": 19.6, "mean_absolute_difference_in_changes_between_members_as_percent_of_their_mean_size": 19.7}, "CCSD(T) on a cluster against r²SCAN+rVV10": {"on_each_member's_sign": {"agree": 1, "disagree": 0, "too_close_to_tell": 1}, "on_each_pair's_order": {"agree": 1, "disagree": 0}, "mean_difference": 0.08, "mean_absolute_difference_as_percent_of_the_mean_size": 11.1, "mean_absolute_difference_in_changes_between_members_as_percent_of_their_mean_size": 5.6}, "ωB97M-V on a cluster against r²SCAN+rVV10": {"on_each_member's_sign": {"agree": 1, "disagree": 0, "too_close_to_tell": 1}, "on_each_pair's_order": {"agree": 1, "disagree": 0}, "mean_difference": 0.105, "mean_absolute_difference_as_percent_of_the_mean_size": 14.6, "mean_absolute_difference_in_changes_between_members_as_percent_of_their_mean_size": 4.9}}}, {"quantity": "the saddle's energy from the gas, in eV", "methods_and_checks": [{"for": ["GeH₂(g) + H* → GeH₃*"], "about": "Plane-wave PAW DFT on slabs in VASP 6.6.1, with no zero-point terms. A learned potential proposed the structures, r²SCAN+rVV10 converged them, and any other method is a single point on those. This sort of step hasn't been checked against measurements. Where 17 of our saddles' energies from the gas were set against experiments, mostly for small molecules on silicon and metals, r²SCAN+rVV10 was off by 0.38 eV on average (70% of their mean size), and too low in 16. On the same structures the error was 0.30 eV (55%) in rev-vdW-DF2, 0.28 eV (51%) in RPBE. These checks, and any counts of repeated searches, are from calculations in our DFT code, another code. On our DFT code's structures for 81 cases, VASP's barriers and energies differed from that code's by a mean 0.016 eV in r²SCAN+rVV10 (1.4% of their mean size), by 0.009 eV or less in HSE06-D3(BJ) and RPBE (under 1%), and by 0.031 eV in rev-vdW-DF2 (3%). In the 38 quickest of 64 cases that were repeated whole, r²SCAN+rVV10's values differed by a median 0.013 eV (1%). But three of those searches ended with another path or site, and had values up to fourfold, or 1.5 eV, apart. RPBE has no dispersion term, so can put a state that dispersion binds, as it does a large adsorbed molecule, far too high. The methods' agreement is therefore also counted without it."}, {"for": ["SiHCl(g) + H* → SiH₂Cl*", "SnCl₂(g) + H* → SnHCl₂*"], "about": "Plane-wave PAW DFT on slabs in VASP 6.6.1, with no zero-point terms. A learned potential proposed the structures, r²SCAN+rVV10 converged them, and any other method is a single point on those. This sort of step hasn't been checked against measurements. Where 17 of our saddles' energies from the gas were set against experiments, mostly for small molecules on silicon and metals, r²SCAN+rVV10 was off by 0.38 eV on average (70% of their mean size), and too low in 16. On the same structures the error was 0.30 eV (55%) in rev-vdW-DF2, 0.28 eV (51%) in RPBE. These checks, and any counts of repeated searches, are from calculations in our DFT code, another code. On our DFT code's structures for 81 cases, VASP's barriers and energies differed from that code's by a mean 0.016 eV in r²SCAN+rVV10 (1.4% of their mean size), by 0.009 eV or less in HSE06-D3(BJ) and RPBE (under 1%), and by 0.031 eV in rev-vdW-DF2 (3%). In the 38 quickest of 64 cases that were repeated whole, r²SCAN+rVV10's values differed by a median 0.013 eV (1%). But three of those searches ended with another path or site, and had values up to fourfold, or 1.5 eV, apart. RPBE has no dispersion term, so can put a state that dispersion binds, as it does a large adsorbed molecule, far too high. The methods' agreement is therefore also counted without it. A value “on a cluster” is a hybrid's on the slab, corrected to the named method on a cluster that is cut from it, and so isn't independent of that hybrid's."}], "members": [{"member": "GeH₂(g) + H* → GeH₃*", "note": "Its own record lists a doubt.", "r²SCAN+rVV10": -0.85, "HSE06-D3(BJ)": -0.84, "rev-vdW-DF2": -0.74, "RPBE": -0.23}, {"member": "SiHCl(g) + H* → SiH₂Cl*", "r²SCAN+rVV10": -0.76, "CCSD(T) on a cluster": -0.48, "HSE06-D3(BJ)": -0.82, "rev-vdW-DF2": -0.64, "RPBE": -0.11, "ωB97M-V on a cluster": -0.46}, {"member": "SnCl₂(g) + H* → SnHCl₂*", "r²SCAN+rVV10": 0.96, "CCSD(T) on a cluster": 1.01, "HSE06-D3(BJ)": 0.81, "rev-vdW-DF2": 0.99, "RPBE": 1.71, "ωB97M-V on a cluster": 1.03}], "agreement": {"margin": 0.03, "all methods but RPBE and CCSD(T) on a cluster and ωB97M-V on a cluster": {"on_each_member's_sign": {"agree": 3, "disagree": 0}, "on_each_pair's_order": {"agree": 2, "disagree": 0, "too_close_to_tell": 1}}, "all methods": {"on_each_member's_sign": {"agree": 3, "disagree": 0}, "on_each_pair's_order": {"agree": 2, "disagree": 0, "too_close_to_tell": 1}}, "HSE06-D3(BJ) against r²SCAN+rVV10": {"on_each_member's_sign": {"agree": 3, "disagree": 0}, "on_each_pair's_order": {"agree": 2, "disagree": 0, "too_close_to_tell": 1}, "mean_difference": -0.0667, "mean_absolute_difference_as_percent_of_the_mean_size": 8.6, "mean_absolute_difference_in_changes_between_members_as_percent_of_their_mean_size": 8.8}, "rev-vdW-DF2 against r²SCAN+rVV10": {"on_each_member's_sign": {"agree": 3, "disagree": 0}, "on_each_pair's_order": {"agree": 3, "disagree": 0}, "mean_difference": 0.0867, "mean_absolute_difference_as_percent_of_the_mean_size": 10.1, "mean_absolute_difference_in_changes_between_members_as_percent_of_their_mean_size": 5.0}, "RPBE against r²SCAN+rVV10": {"on_each_member's_sign": {"agree": 3, "disagree": 0}, "on_each_pair's_order": {"agree": 3, "disagree": 0}, "mean_difference": 0.673, "mean_absolute_difference_as_percent_of_the_mean_size": 78.6, "mean_absolute_difference_in_changes_between_members_as_percent_of_their_mean_size": 7.2}, "CCSD(T) on a cluster against r²SCAN+rVV10": {"on_each_member's_sign": {"agree": 2, "disagree": 0}, "on_each_pair's_order": {"agree": 1, "disagree": 0}, "mean_difference": 0.165, "mean_absolute_difference_as_percent_of_the_mean_size": 19.2, "mean_absolute_difference_in_changes_between_members_as_percent_of_their_mean_size": 13.4}, "ωB97M-V on a cluster against r²SCAN+rVV10": {"on_each_member's_sign": {"agree": 2, "disagree": 0}, "on_each_pair's_order": {"agree": 1, "disagree": 0}, "mean_difference": 0.185, "mean_absolute_difference_as_percent_of_the_mean_size": 21.5, "mean_absolute_difference_in_changes_between_members_as_percent_of_their_mean_size": 13.4}}}, {"quantity": "the adsorption energy, in eV", "methods_and_checks": [{"for": ["GeH₂(g) + H* → GeH₃*"], "about": "Plane-wave PAW DFT on slabs in VASP 6.6.1, with no zero-point terms. A learned potential proposed the structures, r²SCAN+rVV10 converged them, and any other method is a single point on those. This sort of step hasn't been checked against measurements. Where 17 of our saddles' energies from the gas were set against experiments, mostly for small molecules on silicon and metals, r²SCAN+rVV10 was off by 0.38 eV on average (70% of their mean size), and too low in 16. On the same structures the error was 0.30 eV (55%) in rev-vdW-DF2, 0.28 eV (51%) in RPBE. These checks, and any counts of repeated searches, are from calculations in our DFT code, another code. On our DFT code's structures for 81 cases, VASP's barriers and energies differed from that code's by a mean 0.016 eV in r²SCAN+rVV10 (1.4% of their mean size), by 0.009 eV or less in HSE06-D3(BJ) and RPBE (under 1%), and by 0.031 eV in rev-vdW-DF2 (3%). In the 38 quickest of 64 cases that were repeated whole, r²SCAN+rVV10's values differed by a median 0.013 eV (1%). But three of those searches ended with another path or site, and had values up to fourfold, or 1.5 eV, apart. RPBE has no dispersion term, so can put a state that dispersion binds, as it does a large adsorbed molecule, far too high. The methods' agreement is therefore also counted without it."}, {"for": ["SiHCl(g) + H* → SiH₂Cl*", "SnCl₂(g) + H* → SnHCl₂*"], "about": "Plane-wave PAW DFT on slabs in VASP 6.6.1, with no zero-point terms. A learned potential proposed the structures, r²SCAN+rVV10 converged them, and any other method is a single point on those. This sort of step hasn't been checked against measurements. Where 17 of our saddles' energies from the gas were set against experiments, mostly for small molecules on silicon and metals, r²SCAN+rVV10 was off by 0.38 eV on average (70% of their mean size), and too low in 16. On the same structures the error was 0.30 eV (55%) in rev-vdW-DF2, 0.28 eV (51%) in RPBE. These checks, and any counts of repeated searches, are from calculations in our DFT code, another code. On our DFT code's structures for 81 cases, VASP's barriers and energies differed from that code's by a mean 0.016 eV in r²SCAN+rVV10 (1.4% of their mean size), by 0.009 eV or less in HSE06-D3(BJ) and RPBE (under 1%), and by 0.031 eV in rev-vdW-DF2 (3%). In the 38 quickest of 64 cases that were repeated whole, r²SCAN+rVV10's values differed by a median 0.013 eV (1%). But three of those searches ended with another path or site, and had values up to fourfold, or 1.5 eV, apart. RPBE has no dispersion term, so can put a state that dispersion binds, as it does a large adsorbed molecule, far too high. The methods' agreement is therefore also counted without it. A value “on a cluster” is a hybrid's on the slab, corrected to the named method on a cluster that is cut from it, and so isn't independent of that hybrid's."}], "members": [{"member": "GeH₂(g) + H* → GeH₃*", "note": "Its own record lists a doubt.", "r²SCAN+rVV10": -0.94, "HSE06-D3(BJ)": -0.97, "rev-vdW-DF2": -0.88, "RPBE": -0.35}, {"member": "SiHCl(g) + H* → SiH₂Cl*", "r²SCAN+rVV10": -0.77, "CCSD(T) on a cluster": -0.53, "HSE06-D3(BJ)": -0.86, "rev-vdW-DF2": -0.68, "RPBE": -0.13, "ωB97M-V on a cluster": -0.54}, {"member": "SnCl₂(g) + H* → SnHCl₂*", "r²SCAN+rVV10": -0.47, "CCSD(T) on a cluster": -0.54, "HSE06-D3(BJ)": -0.66, "rev-vdW-DF2": -0.47, "RPBE": 0.06, "ωB97M-V on a cluster": -0.54}], "agreement": {"margin": 0.03, "all methods but RPBE and CCSD(T) on a cluster and ωB97M-V on a cluster": {"on_each_member's_sign": {"agree": 3, "disagree": 0}, "on_each_pair's_order": {"agree": 3, "disagree": 0}}, "all methods": {"on_each_member's_sign": {"agree": 2, "disagree": 1}, "on_each_pair's_order": {"agree": 2, "disagree": 0, "too_close_to_tell": 1}}, "HSE06-D3(BJ) against r²SCAN+rVV10": {"on_each_member's_sign": {"agree": 3, "disagree": 0}, "on_each_pair's_order": {"agree": 3, "disagree": 0}, "mean_difference": -0.103, "mean_absolute_difference_as_percent_of_the_mean_size": 14.2, "mean_absolute_difference_in_changes_between_members_as_percent_of_their_mean_size": 34.0}, "rev-vdW-DF2 against r²SCAN+rVV10": {"on_each_member's_sign": {"agree": 3, "disagree": 0}, "on_each_pair's_order": {"agree": 3, "disagree": 0}, "mean_difference": 0.05, "mean_absolute_difference_as_percent_of_the_mean_size": 6.9, "mean_absolute_difference_in_changes_between_members_as_percent_of_their_mean_size": 19.1}, "RPBE against r²SCAN+rVV10": {"on_each_member's_sign": {"agree": 2, "disagree": 1}, "on_each_pair's_order": {"agree": 3, "disagree": 0}, "mean_difference": 0.587, "mean_absolute_difference_as_percent_of_the_mean_size": 80.7, "mean_absolute_difference_in_changes_between_members_as_percent_of_their_mean_size": 23.4}, "CCSD(T) on a cluster against r²SCAN+rVV10": {"on_each_member's_sign": {"agree": 2, "disagree": 0}, "on_each_pair's_order": {"agree": 0, "disagree": 0, "too_close_to_tell": 1}, "mean_difference": 0.085, "mean_absolute_difference_as_percent_of_the_mean_size": 25.0, "mean_absolute_difference_in_changes_between_members_as_percent_of_their_mean_size": 103.3}, "ωB97M-V on a cluster against r²SCAN+rVV10": {"on_each_member's_sign": {"agree": 2, "disagree": 0}, "on_each_pair's_order": {"agree": 0, "disagree": 0, "too_close_to_tell": 1}, "mean_difference": 0.08, "mean_absolute_difference_as_percent_of_the_mean_size": 24.2, "mean_absolute_difference_in_changes_between_members_as_percent_of_their_mean_size": 100.0}}}, {"quantity": "the reaction energy, in eV", "methods_and_checks": [{"for": ["GeH₂(g) + H* → GeH₃*"], "about": "Plane-wave PAW DFT on slabs in VASP 6.6.1, with no zero-point terms. A learned potential proposed the structures, r²SCAN+rVV10 converged them, and any other method is a single point on those. This sort of step hasn't been checked against measurements. Where 17 of our saddles' energies from the gas were set against experiments, mostly for small molecules on silicon and metals, r²SCAN+rVV10 was off by 0.38 eV on average (70% of their mean size), and too low in 16. On the same structures the error was 0.30 eV (55%) in rev-vdW-DF2, 0.28 eV (51%) in RPBE. These checks, and any counts of repeated searches, are from calculations in our DFT code, another code. On our DFT code's structures for 81 cases, VASP's barriers and energies differed from that code's by a mean 0.016 eV in r²SCAN+rVV10 (1.4% of their mean size), by 0.009 eV or less in HSE06-D3(BJ) and RPBE (under 1%), and by 0.031 eV in rev-vdW-DF2 (3%). In the 38 quickest of 64 cases that were repeated whole, r²SCAN+rVV10's values differed by a median 0.013 eV (1%). But three of those searches ended with another path or site, and had values up to fourfold, or 1.5 eV, apart. RPBE has no dispersion term, so can put a state that dispersion binds, as it does a large adsorbed molecule, far too high. The methods' agreement is therefore also counted without it."}, {"for": ["SiHCl(g) + H* → SiH₂Cl*", "SnCl₂(g) + H* → SnHCl₂*"], "about": "Plane-wave PAW DFT on slabs in VASP 6.6.1, with no zero-point terms. A learned potential proposed the structures, r²SCAN+rVV10 converged them, and any other method is a single point on those. This sort of step hasn't been checked against measurements. Where 17 of our saddles' energies from the gas were set against experiments, mostly for small molecules on silicon and metals, r²SCAN+rVV10 was off by 0.38 eV on average (70% of their mean size), and too low in 16. On the same structures the error was 0.30 eV (55%) in rev-vdW-DF2, 0.28 eV (51%) in RPBE. These checks, and any counts of repeated searches, are from calculations in our DFT code, another code. On our DFT code's structures for 81 cases, VASP's barriers and energies differed from that code's by a mean 0.016 eV in r²SCAN+rVV10 (1.4% of their mean size), by 0.009 eV or less in HSE06-D3(BJ) and RPBE (under 1%), and by 0.031 eV in rev-vdW-DF2 (3%). In the 38 quickest of 64 cases that were repeated whole, r²SCAN+rVV10's values differed by a median 0.013 eV (1%). But three of those searches ended with another path or site, and had values up to fourfold, or 1.5 eV, apart. RPBE has no dispersion term, so can put a state that dispersion binds, as it does a large adsorbed molecule, far too high. The methods' agreement is therefore also counted without it. A value “on a cluster” is a hybrid's on the slab, corrected to the named method on a cluster that is cut from it, and so isn't independent of that hybrid's."}], "members": [{"member": "GeH₂(g) + H* → GeH₃*", "note": "Its own record lists a doubt.", "r²SCAN+rVV10": -2.3, "HSE06-D3(BJ)": -2.37, "rev-vdW-DF2": -2.07, "RPBE": -1.65}, {"member": "SiHCl(g) + H* → SiH₂Cl*", "r²SCAN+rVV10": -2.55, "CCSD(T) on a cluster": -2.45, "HSE06-D3(BJ)": -2.65, "rev-vdW-DF2": -2.31, "RPBE": -1.82, "ωB97M-V on a cluster": -2.34}, {"member": "SnCl₂(g) + H* → SnHCl₂*", "r²SCAN+rVV10": -0.47, "CCSD(T) on a cluster": -0.53, "HSE06-D3(BJ)": -0.7, "rev-vdW-DF2": -0.28, "RPBE": 0.39, "ωB97M-V on a cluster": -0.55}], "agreement": {"margin": 0.03, "all methods but RPBE and CCSD(T) on a cluster and ωB97M-V on a cluster": {"on_each_member's_sign": {"agree": 3, "disagree": 0}, "on_each_pair's_order": {"agree": 3, "disagree": 0}}, "all methods": {"on_each_member's_sign": {"agree": 2, "disagree": 1}, "on_each_pair's_order": {"agree": 3, "disagree": 0}}, "HSE06-D3(BJ) against r²SCAN+rVV10": {"on_each_member's_sign": {"agree": 3, "disagree": 0}, "on_each_pair's_order": {"agree": 3, "disagree": 0}, "mean_difference": -0.133, "mean_absolute_difference_as_percent_of_the_mean_size": 7.5, "mean_absolute_difference_in_changes_between_members_as_percent_of_their_mean_size": 7.7}, "rev-vdW-DF2 against r²SCAN+rVV10": {"on_each_member's_sign": {"agree": 3, "disagree": 0}, "on_each_pair's_order": {"agree": 3, "disagree": 0}, "mean_difference": 0.22, "mean_absolute_difference_as_percent_of_the_mean_size": 12.4, "mean_absolute_difference_in_changes_between_members_as_percent_of_their_mean_size": 2.4}, "RPBE against r²SCAN+rVV10": {"on_each_member's_sign": {"agree": 2, "disagree": 1}, "on_each_pair's_order": {"agree": 3, "disagree": 0}, "mean_difference": 0.747, "mean_absolute_difference_as_percent_of_the_mean_size": 42.1, "mean_absolute_difference_in_changes_between_members_as_percent_of_their_mean_size": 10.1}, "CCSD(T) on a cluster against r²SCAN+rVV10": {"on_each_member's_sign": {"agree": 2, "disagree": 0}, "on_each_pair's_order": {"agree": 1, "disagree": 0}, "mean_difference": 0.02, "mean_absolute_difference_as_percent_of_the_mean_size": 5.3, "mean_absolute_difference_in_changes_between_members_as_percent_of_their_mean_size": 7.7}, "ωB97M-V on a cluster against r²SCAN+rVV10": {"on_each_member's_sign": {"agree": 2, "disagree": 0}, "on_each_pair's_order": {"agree": 1, "disagree": 0}, "mean_difference": 0.065, "mean_absolute_difference_as_percent_of_the_mean_size": 9.6, "mean_absolute_difference_in_changes_between_members_as_percent_of_their_mean_size": 13.9}}}]}